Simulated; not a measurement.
{"formula": "Ba2CaV2O8", "space_group": "R-3m", "property": "surface energy and band edges", "of": {"face": "(0 1 -1 5)", "termination": "O, with 2 O at 0.31 Å, O at 0.65 Å and Ba2CaV2 at 1.27 Å beneath it as cut"}, "method": {"name": "r²SCAN on a slab, with HSE06 for the band edges that are marked so", "program": "dft", "known_error": "In our tests on ten faces, ionisation energies were on average 0.4 eV off in HSE06 and 0.8 in r²SCAN, and up to 1.1 and 1.7 too low (MgO), and seven faces' affinities 0.3 and 0.4 eV off on average, and up to 0.9 and 1.2; the surface energy is untested."}, "notes": ["The band edges are the crystal's own, and leave out the face's states in the gap.", "The cut breaks 16.3 Ba–O (2.47 to 2.96 Å) and 3.3 Ca–O (2.57 Å) bonds per nm², besides 3.3 Ca–O (3.31 Å) contacts, for the two new faces together.", "The slab is bare and stoichiometric. A learned potential (PET-OMat) chose its cut and starting positions, from which r²SCAN relaxed it, with its middle held. A reconstruction may have been missed.", "The remaining notes are on the crystal's structure and ground state.", "In our tests on thirteen oxides of pentavalent V, the gap in r²SCAN was from 13% narrower than the measured one to 30% wider, and more often wider."], "caution": "Some of these results are doubtful; see the notes after them.", "values": {"surface_energy_J_per_m2": null, "ionisation_energy_eV": 6.7, "electron_affinity_eV": 2.5, "ionisation_energy_hse06_eV": 7.41, "electron_affinity_hse06_eV": 2.01, "gap_at_face_eV": 3.91, "filled_surface_states_above_valence_top_eV": 0.29, "tensile_surface_stress_averaged_over_directions_N_per_m": 1.0, "outer_atoms_move_out_from_slab_middle_A": {"O": 0.19}}, "structure": {"cell": {"a": 5.711, "c": 20.779}, "sites": [["Ba", "6c", 0, 0, 0.2014], ["Ca", "3a", 0, 0, 0], ["V", "6c", 0, 0, 0.4006], ["O", "6c", 0, 0, 0.3203], ["O", "18h", 0.1685, 0.8315, 0.0939]], "relaxed_in": "r²SCAN", "starting_structure": "a calculated one from the Open Quantum Materials Database", "slab": {"atoms": 78, "thickness_A": 19.1, "surface_cell": {"a": 5.71, "b": 11.14, "gamma": 75.1}}}, "ground_state": {"method": "r²SCAN", "program": "dft", "energy_above_hull_meV_per_atom": 54, "magnetic_order": "none"}, "notes_on_the_results": {"notes": ["Relaxed in a learned potential, the crystal would itself distort in this face's cell. That may have lowered the surface energy by up to 0.07 J/m², so it isn't given as a value. The slab's free planes may have distorted too, so its other values are less sure.", "Relaxing moves O atoms by up to 1.0 Å, so the values are of a face that has rearranged, and may no longer end as it was cut.", "The surface energy isn't converged with thickness: a thinner slab gives 0.58 J/m²."]}, "run_times": {"this_property": ["The learned potential PET-OMat, first guess at the structure, which DFT may not use (13 atoms): 10 s on 4 vCPUs (AMD EPYC).", "The learned potential PET-OMat, screening and relaxations of candidate slabs, 4 runs (at most 128 atoms): from 1.7 min (1 face) to 10 min (14 faces) on 16 vCPUs, summing to 19 min.", "r²SCAN relaxation in a fixed cell, 6 runs (cell with vacuum): from 26 s (39 atoms, 9 k-points, 7 steps) to 60 s (104 atoms, 4 k-points, 10 steps) on 16 vCPUs, summing to 4.6 min.", "r²SCAN single point, 7 runs (cell with vacuum): from 20 s (39 atoms, 12 k-points) to 87 s (78 atoms, 8 k-points) on 16 vCPUs (Intel Xeon), summing to 5.5 min.", "r²SCAN single point, 4 runs: from 14 s (13 atoms, 64 k-points) to 55 s (39 atoms, 6 k-points, cell with vacuum) on 4 vCPUs (Intel Xeon), summing to 1.7 min.", "r²SCAN single point with band energies, 3 runs (cell with vacuum): from 78 s (65 atoms, 12 k-points, bands at 22 k-points) to 3.9 min (104 atoms, 9 k-points, bands at 14 k-points) on 16 vCPUs (Intel Xeon), summing to 7.2 min.", "r²SCAN single point with band energies, 2 runs (13 atoms, bands at 1 k-point): 8 s (36 k-points) and 9 s (49 k-points) on 4 vCPUs (Intel Xeon).", "HSE06 single point with band energies (13 atoms, 36 k-points, bands at 3 k-points): 15 s on 16 vCPUs (AMD EPYC).", "HSE06 single point, 2 runs (cell with vacuum): 1.7 min (39 atoms, 6 k-points) and 3.5 min (52 atoms, 9 k-points) on 16 vCPUs (Intel Xeon).", "Together these used 11 vCPU-hours.", "These runs were for 3 cuts of its faces together."]}}